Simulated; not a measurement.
{"formula": "Rh3Zn3Ga", "space_group": "Cmmm", "property": "Bader charges", "method": {"name": "r²SCAN, with Bader's analysis of the density", "program": "our DFT code", "known_error": "In our tests on over 100 crystals, our DFT code's and VASP's mean charges of an element differed by 0.01 e in the median, and by about 0.3 e at most, in perchlorates, where our DFT code's match a calculation with all the electrons."}, "notes": ["Sites are numbered by element in the order of the structure's list, and are given only where an element's atoms differ by 0.05 e or more.", "A Bader charge is not an oxidation state: in a salt it's usually smaller, and in an alloy it also counts how the atoms share the space.", "Our own script averages the atoms' charges, and gives any maximum of the density on a bond between two like atoms of a non-metal or metalloid to those atoms.", "Electrons between the atoms, as in an electride, count as an atom's unless the density has a maximum there."], "values": {"mean_charges_e": {"Rh": -0.59, "Zn": 0.41, "Ga": 0.53}, "charges_of_unlike_sites_e": {"Rh1": -0.5, "Rh2": -0.64}, "mean_basin_volumes_Å3": {"Rh": 16.8, "Zn": 12.8, "Ga": 13.2}}, "structure": {"cell": {"a": 8.284, "b": 8.43, "c": 5.846}, "sites": [["Rh", "4k", 0, 0, 0.2474], ["Rh", "8m", 0.25, 0.25, 0.2523], ["Zn", "4g", 0.2616, 0, 0], ["Zn", "4h", 0.2638, 0, 0.5], ["Zn", "4i", 0, 0.2616, 0], ["Ga", "4j", 0, 0.2452, 0.5]], "relaxed_in": "r²SCAN", "starting_structure": "a calculated one from the Alexandria database"}, "ground_state": {"method": "r²SCAN", "program": "our DFT code", "energy_above_hull_meV_per_atom": 64, "magnetic_order": "none"}, "run_times": {"this_property": ["Our DFT code, r²SCAN single point with Bader charges (14 atoms, 420 k-points): 12 s on 16 vCPUs (AMD EPYC)."]}}